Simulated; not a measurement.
{"formula": "Sr6BiSb2As", "space_group": "P2_1/c", "property": "band gap under pressure", "method": {"name": "r²SCAN+rVV10, from cells of slightly less and more volume with the shape and atoms relaxed, at 0 K", "program": "dft", "known_error": "In our tests of r²SCAN on nine mostly stiff crystals without moments, the gap's dE/d ln V was on average 1.0 eV from the measured one and its dE/dP 7 meV per GPa, though a soft crystal's error per GPa can be many times that."}, "notes": ["The slopes leave out spin–orbit coupling, which can change them.", "The remaining notes are on the crystal's structure and ground state.", "Without spin–orbit coupling, the gap in r²SCAN+rVV10 of a compound of Pb, Bi or Po can be far wider than the real one, as it is in PbTe and Bi₂Te₃.", "With spin–orbit coupling a gap in r²SCAN+rVV10 is usually too narrow, so it needn't be nearer the real one than the gap without."], "caution": "Some of these results are doubtful; see the notes after them.", "structure": {"cell": {"a": 8.055, "b": 8.63, "c": 13.895, "beta": 124.68}, "sites": [["Sr", "4e", 0.1277, 0.1787, 0.4353], ["Sr", "4e", 0.2441, 0.6994, 0.4213], ["Sr", "4e", 0.4072, 0.0766, 0.2587], ["Bi", "2a", 0, 0, 0], ["Sb", "4e", 0.2193, 0.0778, 0.745], ["As", "2d", 0.5, 0, 0.5]], "relaxed_in": "r²SCAN+rVV10", "starting_structure": "a calculated one from the Alexandria database"}, "values": {"gap_slope_with_pressure_meV_per_GPa": 20.1, "gap_slope_with_log_volume_eV": -0.56, "least_direct_gap_slope_with_log_volume_eV": -0.56, "hydrostatic_bulk_modulus_GPa": 27.9}, "ground_state": {"method": "r²SCAN+rVV10", "program": "dft", "energy_above_hull_meV_per_atom": 70, "band_gap_eV": 1.03, "band_gap_with_spin_orbit_eV": 0.83, "magnetic_order": "none"}, "notes_on_the_results": {"notes": ["With 2% less and more volume (steps of 0.02 in ln V), and the shape and atoms relaxed, the pressure changes by +0.58 and −0.53 GPa, which is a bulk modulus of 27.9 GPa. Each 1% of volume changes a by 0.32%, b by 0.16% and c by 0.36%, and the angles too.", "The r²SCAN+rVV10 gap changes by +12 meV when squeezed and by −10 meV when stretched, so dE/d ln V is −0.56 eV and dE/dP is 20.1 meV per GPa.", "The gap stays direct, so the least direct gap has nearly the same slope.", "A slope of under 1 eV in the volume is within the method's error, so even its sign is unsure."]}, "run_times": {"this_property": ["r²SCAN+rVV10 relaxation in a fixed cell, 9 runs (20 atoms, 60 k-points): from 30 s (1 step) to 71 s (5 steps) on 16 vCPUs, summing to 7.7 min.", "r²SCAN+rVV10 single point with band energies, 3 runs (20 atoms, 12 k-points, bands at 21 k-points): 10 to 24 s each on 16 vCPUs, summing to 46 s.", "Together these used 2.3 vCPU-hours."]}}